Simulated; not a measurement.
{"subject": "Si₃Ge with Bi on 6.25% of the Ge sites (7.5×10²⁰ cm⁻³)", "series": ["Dopants on 6.25% of the Ge sites of Si₃Ge (7.5×10²⁰ cm⁻³)", "Bi on Ge in Si₃Ge"], "host": {"name": "Si₃Ge", "space_group": "P-4m2", "conventional_vectors_ang": {"a": [0.0, -3.886, 0.0], "b": [3.886, 0.0, 0.0], "c": [0.0, 0.0, 5.493]}, "about": "Its lattice was relaxed beforehand in our DFT code, with r²SCAN. It's an ordered model of an alloy whose real crystals are usually disordered.", "conduction_edge_at": "M", "valence_edge_at": "Γ"}, "cell": {"about": "One neutral dopant in a periodic cell with the undoped lattice, so the dopants form an ordered array, all of them substitutional, with no pairs, clusters or compensating defects. It doesn't show whether so much can be dissolved, or how much of it would be active in a real sample. In particular, one neutral dopant can't form a negative DX centre by taking another's electron.", "formula": "Ge15Si48Bi", "nearest_dopants_apart_ang": 11.0, "vectors_ang": [[0.0, 0.0, -10.985], [7.771, 7.771, 5.493], [7.771, -7.771, -5.493]]}, "structure": {"method": "r²SCAN in VASP 6.6.1 (our patched build), on a k-mesh of 3×3×3, through Γ, with our own optimiser. PBEsol first relaxed 6 starts with no symmetry in a cell of 64 atoms: the dopant on its site, with its neighbours moved out or in, with a bond broken in either of two ways, and shaken. r²SCAN then relaxed the lowest few there, each with the symmetry that it nearly had, and the best once more with no symmetry and a bond stretched. A form with less symmetry is taken only if it's lower by about 0.03 eV. In r²SCAN, a dopant whose valence differs from the replaced atom's began with a moment, and unless one is given lost it, or was lower without it. A hybrid's own relaxation, which wasn't run, might trap a carrier that this leaves free.", "site": "Ge site, beside 4 Si", "point_group": "-42m", "keeps_the_site's_symmetry": true, "dopant's_move_ang": 0.0, "bonds_ang": ["Si 2.632", "Si 2.632", "Si 2.632", "Si 2.632"], "the_replaced_atom's_bonds_ang": ["Si 2.396", "Si 2.396", "Si 2.396", "Si 2.396"], "atoms_near_the_dopant_ang": ["Bi 0.000 0.000 0.000", "Si 0.000 2.133 1.542", "Si 2.133 0.000 -1.542", "Si -2.133 0.000 -1.542", "Si 0.000 -2.133 1.542", "Ge 3.933 0.000 0.017", "Ge -3.933 0.000 0.017", "Ge 0.000 3.933 -0.017", "Ge 0.000 -3.933 -0.017", "Si 1.974 1.959 2.790", "Si -1.974 1.959 2.790", "Si -1.959 -1.974 -2.790", "Si 1.959 -1.974 -2.790", "Si 1.959 1.974 -2.790", "Si -1.959 1.974 -2.790", "Si -1.974 -1.959 2.790", "Si 1.974 -1.959 2.790"]}, "lattice_strain": {"method": "r²SCAN in VASP 6.6.1 (our patched build): the doped cell's stress, less the undoped cell's and corrected for the plane waves' cutoff and the forces left on its atoms, over the host's stiffness. This is the strain that would free the cell, to first order, averaged over the dopant's orientations. It includes the free carriers' own effect. The bands below are at the undoped lattice, and the gap's further change is the undoped host's under this strain, in r²SCAN.", "known_error": "Against measured lattices, for 17 dopants in Si, Ge, diamond, GaAs, GaSb and two oxides, the median error in the strain over the dopants' density was 0.25 Å³, or 9%, with every sign right, which passed our check. In those oxides, Nb's in SrTiO₃ was 1% too large, and Sn's in In₂O₃ 37% too small. It has no layered host. ", "mean_linear_strain_percent": 0.3, "by_axis_percent": {"across c": 0.238, "along c": 0.424}, "linear_strain_over_the_dopants'_density_ang3": 3.99, "gap's_further_change_eV": 0.008}, "bands": {"method": "Each method is a self-consistent run in VASP 6.6.1 (our patched build) on the structure above, with a Gaussian smearing of 0.08 eV and no spin–orbit coupling. Our own script unfolds its orbitals by projecting them on the host's Bloch states. A doped cell's band edge is where most of the weight of the host's edge state has gone, so the dopant's own states may lie in the gap beyond it. Where the dopant splits degenerate states, an edge or valley is the mean of those that fold onto one k-point of the cell. Changes are from the same cell with no dopant, and an edge's own shift is against the mean potential at the cores of the host's atoms beyond the dopant's neighbours. A share on an atom is that of the weight within all the atoms' spheres. Carriers count as free where over half of their orbital (or 35%, if that gives a whole number of them) lies on the host's few states nearest the edge, or nearly all on its nearest dozen, and the edge itself holds some. Two filled orbitals that share one such state evenly count as one. The plane waves reach 330 eV, with the PAW files Bi_d_GW, Ge_GW and Si_GW. The undoped host's Fermi surface for that many carriers comes from fine k-meshes of its primitive cell, in the same method, at 0 K, and gives the rigid bands' values. The unfolded band's shift and slope at 2 pairs of k-points then give the values with the dopant, and those with the same carriers in a uniform background in its place. Those points lie away from the array's Bragg planes, on HSE06's surface for the nearest of 0.5, 1, 2 or 3 carriers in the cell. An ordered array also slows an orbital just by mixing in the host's states that it folds nearby, as a random alloy wouldn't. So the slope is divided by that which the same mixture of up to 14 of the nearest would have in the rigid bands. The Fermi level and the edges keep the array's repulsion between those states, except among nearly level ones, whose mean is taken. The optical mass is ne²/ε₀ωp², with ωp unscreened, so a measured plasma edge lies lower by about √ε∞. It has no enhancement by phonons. None of these functionals has the carriers' dynamical screening, which narrows a real doped crystal's gap, and only the hybrid has part of their exchange. The array folds host states near the conduction edge onto each other, and the dopant's self-consistent potential mixes them. The scattering potential is the root-mean-square matrix element between those that first become nearly level, about 0.21 eV from the edge and 0.57 Å⁻¹ apart, times the cell's volume. Where a second band is nearly level at the same wavevector, the mean includes the element with it too, which may be zero by symmetry. In the Born approximation the rate of scattering between them goes as its square. It isn't a mobility, and says nothing of scattering between other states. It's left out where the dopant mixes them strongly with further levels.", "known_error": "The masses missed our check against measured plasma energies: for 10 pairs of host and dopant, HSE06's median error was 32%, and the meta-GGAs' 19 to 34%. In HSE06, Mo in In₂O₃ got no mass, and counts as a miss. P in Ge was within 1%, Sn in In₂O₃ about 10% too light, C in GaAs 45% too heavy, and Nb in SrTiO₃ 65% too light. Two labs' masses for Al in ZnO themselves differ by a factor of 1.8. The rise of the absorption edge, or of the Fermi level over the valence edge, missed our check: for 10 donors in oxides and GaN, HSE06's was always above the measured one, by a median of 0.24 eV, or 82%, and the meta-GGAs' by 0.23 to 0.29 eV. It had the right order in 39 of the 41 pairs of one lab's samples that differ by over 0.05 eV. The gap's narrowing by carriers missed our check: for Si in β-Ga₂O₃ and Zn in GaAs, HSE06 gave only about 12% of that inferred from measurements, and the meta-GGAs about 5%. In our tests on F in ZnO and Al in Si, a cutoff of 620 eV with finer grids moved the meta-GGAs' change of gap, Fermi level and mass by at most 1%. For Al in 54 atoms of Si, a finer k-mesh moved HSE06's by 3%, 1% and under 1%. The array's shape matters. For 147 dopants in two shapes of cell, scaled to one concentration, r²SCAN's change of gap differed by a median of 0.012 eV (28% of it), and for one in ten by over 0.04 eV, or more than its own size. Between two shapes of cell, for 120 donors and acceptors in r²SCAN, the dopant's effect on the Fermi level differed by a median of 0.006 eV (2% of its depth), and for one in ten by over 0.04 eV (9%). Its effect on the mass differed by under 4% of the mass for nine in ten. ", "HSE06, a screened hybrid": {"k_mesh": "2×2×2, shifted off Γ", "spin": "It was run without spin.", "outcome": "Each dopant gives 1 free electron to the host's conduction band, or 7.5×10²⁰ cm⁻³.", "undoped_gap_eV": 0.908, "gap_change_eV": -0.226, "conduction_edge": {"shift_eV": -0.25, "weight_kept_percent": 87, "on_the_dopant_percent": 8.7, "split_between": [{"shift_eV": -0.25, "weight_percent": 87}, {"shift_eV": 0.233, "weight_percent": 10}]}, "valence_edge": {"shift_eV": -0.025, "weight_kept_percent": 99, "on_the_dopant_percent": 2.8}, "next_valleys": [{"band": "conduction", "at": "0.33 of the way from Γ to Z", "from_the_edge_when_undoped_eV": 0.179, "change_eV": 0.132}], "free_electrons": {"with_the_dopant": {"fermi_level_above_the_conduction_edge_eV": 0.544, "fermi_level_above_the_valence_edge_eV": 1.225, "optical_mass_in_electron_masses": 0.422, "unscreened_plasma_energy_eV": 1.57}, "undoped_in_a_uniform_background": {"gap_change_eV": -0.038, "fermi_level_above_the_conduction_edge_eV": 0.409, "optical_mass_in_electron_masses": 0.426, "unscreened_plasma_energy_eV": 1.56}, "undoped_with_rigid_bands": {"fermi_level_above_the_conduction_edge_eV": 0.404, "optical_mass_in_electron_masses": 0.431, "optical_mass_by_axis": {"across c": 0.441, "along c": 0.413}, "unscreened_plasma_energy_eV": 1.55, "states_at_the_fermi_level_per_eV_cm3": 4.1e+21}}, "band_at_the_fermi_surface": {"slope_over_the_undoped_band's": 1.02, "at_each_pair_of_k_points": [1.03, 1.02], "with_only_the_seven_nearest_put_down_to_the_array": 1.02, "with_the_array's_own_slowing": 0.94, "weight_kept_percent": 89, "on_the_dopant_percent": 6.8, "mostly_in_its_shell": "s", "on_the_replaced_atom_when_undoped_percent": 1.7}, "scattering_potential_for_electrons_eV_ang3": 52.0}, "r²SCAN, a meta-GGA": {"k_mesh": "6×6×6, shifted off Γ", "spin": "It was run without spin.", "outcome": "Each dopant gives 1 free electron to the host's conduction band, or 7.5×10²⁰ cm⁻³.", "undoped_gap_eV": 0.553, "gap_change_eV": -0.171, "conduction_edge": {"shift_eV": -0.198, "weight_kept_percent": 88, "on_the_dopant_percent": 8.0, "split_between": [{"shift_eV": -0.198, "weight_percent": 88}, {"shift_eV": 0.258, "weight_percent": 9}]}, "valence_edge": {"shift_eV": -0.028, "weight_kept_percent": 99, "on_the_dopant_percent": 2.7}, "next_valleys": [{"band": "conduction", "at": "0.33 of the way from Γ to Z", "from_the_edge_when_undoped_eV": 0.189, "change_eV": 0.111}], "free_electrons": {"with_the_dopant": {"fermi_level_above_the_conduction_edge_eV": 0.517, "fermi_level_above_the_valence_edge_eV": 0.899, "optical_mass_in_electron_masses": 0.438, "unscreened_plasma_energy_eV": 1.54}, "undoped_in_a_uniform_background": {"gap_change_eV": -0.001, "fermi_level_above_the_conduction_edge_eV": 0.397, "optical_mass_in_electron_masses": 0.442, "unscreened_plasma_energy_eV": 1.53}, "undoped_with_rigid_bands": {"fermi_level_above_the_conduction_edge_eV": 0.403, "optical_mass_in_electron_masses": 0.442, "optical_mass_by_axis": {"across c": 0.451, "along c": 0.425}, "unscreened_plasma_energy_eV": 1.53, "states_at_the_fermi_level_per_eV_cm3": 4.2e+21}, "rigid_bands'_change_with_spin_orbit_coupling": {"fermi_level's_depth_eV": 0.0, "optical_mass_percent": 0}}, "band_at_the_fermi_surface": {"slope_over_the_undoped_band's": 1.01, "at_each_pair_of_k_points": [1.01, 1.01], "with_only_the_seven_nearest_put_down_to_the_array": 1.01, "with_the_array's_own_slowing": 0.94, "weight_kept_percent": 89, "on_the_dopant_percent": 6.2, "mostly_in_its_shell": "s", "on_the_replaced_atom_when_undoped_percent": 1.7}, "scattering_potential_for_electrons_eV_ang3": 47.0}, "TASK, a meta-GGA made for band gaps": {"k_mesh": "6×6×6, shifted off Γ", "spin": "It was run without spin.", "outcome": "Each dopant gives 1 free electron to the host's conduction band, or 7.5×10²⁰ cm⁻³.", "undoped_gap_eV": 0.757, "gap_change_eV": -0.226, "conduction_edge": {"shift_eV": -0.255, "weight_kept_percent": 88, "on_the_dopant_percent": 8.3, "split_between": [{"shift_eV": -0.255, "weight_percent": 88}, {"shift_eV": 0.312, "weight_percent": 9}]}, "valence_edge": {"shift_eV": -0.029, "weight_kept_percent": 99, "on_the_dopant_percent": 2.7}, "next_valleys": [{"band": "conduction", "at": "0.33 of the way from Γ to Z", "from_the_edge_when_undoped_eV": 0.254, "change_eV": 0.13}], "free_electrons": {"with_the_dopant": {"fermi_level_above_the_conduction_edge_eV": 0.593, "fermi_level_above_the_valence_edge_eV": 1.123, "optical_mass_in_electron_masses": 0.426, "unscreened_plasma_energy_eV": 1.56}, "undoped_in_a_uniform_background": {"gap_change_eV": -0.025, "fermi_level_above_the_conduction_edge_eV": 0.466, "optical_mass_in_electron_masses": 0.43, "unscreened_plasma_energy_eV": 1.55}, "undoped_with_rigid_bands": {"fermi_level_above_the_conduction_edge_eV": 0.456, "optical_mass_in_electron_masses": 0.431, "optical_mass_by_axis": {"across c": 0.447, "along c": 0.403}, "unscreened_plasma_energy_eV": 1.55, "states_at_the_fermi_level_per_eV_cm3": 4e+21}}, "band_at_the_fermi_surface": {"slope_over_the_undoped_band's": 1.01, "at_each_pair_of_k_points": [1.02, 1.01], "with_only_the_seven_nearest_put_down_to_the_array": 1.01, "with_the_array's_own_slowing": 0.89, "weight_kept_percent": 82, "on_the_dopant_percent": 8.0, "mostly_in_its_shell": "s", "on_the_replaced_atom_when_undoped_percent": 1.6}, "scattering_potential_for_electrons_eV_ang3": 71.0}, "LAK, a meta-GGA made for gaps and bonding": {"k_mesh": "6×6×6, shifted off Γ", "spin": "It was run without spin.", "outcome": "Each dopant gives 1 free electron to the host's conduction band, or 7.5×10²⁰ cm⁻³.", "undoped_gap_eV": 0.929, "gap_change_eV": -0.198, "conduction_edge": {"shift_eV": -0.223, "weight_kept_percent": 85, "on_the_dopant_percent": 9.2, "split_between": [{"shift_eV": -0.223, "weight_percent": 85}, {"shift_eV": 0.244, "weight_percent": 11}]}, "valence_edge": {"shift_eV": -0.024, "weight_kept_percent": 99, "on_the_dopant_percent": 2.8}, "next_valleys": [{"band": "conduction", "at": "0.33 of the way from Γ to Z", "from_the_edge_when_undoped_eV": 0.156, "change_eV": 0.122}], "free_electrons": {"with_the_dopant": {"fermi_level_above_the_conduction_edge_eV": 0.495, "fermi_level_above_the_valence_edge_eV": 1.226, "optical_mass_in_electron_masses": 0.451, "unscreened_plasma_energy_eV": 1.52}, "undoped_in_a_uniform_background": {"gap_change_eV": 0.003, "fermi_level_above_the_conduction_edge_eV": 0.359, "optical_mass_in_electron_masses": 0.454, "unscreened_plasma_energy_eV": 1.51}, "undoped_with_rigid_bands": {"fermi_level_above_the_conduction_edge_eV": 0.365, "optical_mass_in_electron_masses": 0.454, "optical_mass_by_axis": {"across c": 0.462, "along c": 0.437}, "unscreened_plasma_energy_eV": 1.51, "states_at_the_fermi_level_per_eV_cm3": 4.4e+21}}, "band_at_the_fermi_surface": {"slope_over_the_undoped_band's": 1.0, "at_each_pair_of_k_points": [1.01, 1.0], "with_only_the_seven_nearest_put_down_to_the_array": 1.0, "with_the_array's_own_slowing": 0.91, "weight_kept_percent": 85, "on_the_dopant_percent": 7.7, "mostly_in_its_shell": "s", "on_the_replaced_atom_when_undoped_percent": 1.6}, "scattering_potential_for_electrons_eV_ang3": 57.0}, "agreement": "The methods agree on the number of free carriers. At the undoped lattice the gap narrows in HSE06, r²SCAN, TASK and LAK. Against the rigid bands', the optical mass changes by no more than 8% in HSE06, r²SCAN, TASK and LAK."}, "run_times": ["PBEsol relaxation of a doped cell in VASP, 6 runs (64 atoms): 158 to 469 s each on 8 vCPUs (AMD EPYC, Intel Xeon).", "r²SCAN relaxation of a doped cell in VASP (64 atoms): 776 s on 16 vCPUs (AMD EPYC).", "r²SCAN relaxation of a doped cell in VASP (64 atoms): 997 s on 32 vCPUs (Intel Xeon).", "r²SCAN bands of the doped cell in VASP (64 atoms): 704 s on 32 vCPUs (Intel Xeon).", "r²SCAN stress of the doped cell in VASP (64 atoms): 2,076 s on 32 vCPUs (Intel Xeon).", "r²SCAN stress of the undoped cell in VASP (64 atoms): 1,461 s on 32 vCPUs (AMD EPYC).", "r²SCAN bands of the undoped cell in VASP (64 atoms): 530 s on 32 vCPUs (Intel Xeon).", "r²SCAN bands of the undoped cell with carriers in a uniform background in VASP (64 atoms): 568 s on 32 vCPUs (AMD EPYC).", "TASK bands of the doped cell in VASP (64 atoms): 758 s on 32 vCPUs (AMD EPYC).", "TASK bands of the undoped cell in VASP (64 atoms): 717 s on 32 vCPUs (Intel Xeon).", "TASK bands of the undoped cell with carriers in a uniform background in VASP (64 atoms): 790 s on 32 vCPUs (Intel Xeon).", "LAK bands of the doped cell in VASP (64 atoms): 680 s on 32 vCPUs (AMD EPYC).", "LAK bands of the undoped cell in VASP (64 atoms): 839 s on 32 vCPUs (Intel Xeon).", "LAK bands of the undoped cell with carriers in a uniform background in VASP (64 atoms): 668 s on 32 vCPUs (Intel Xeon).", "HSE06 bands of the doped cell in VASP (64 atoms): 3,035 s on 32 vCPUs (AMD EPYC).", "HSE06 bands of the undoped cell in VASP (64 atoms): 1,950 s on 32 vCPUs (AMD EPYC).", "HSE06 bands of the undoped cell with carriers in a uniform background in VASP (64 atoms): 1,661 s on 32 vCPUs (Intel Xeon)."]}